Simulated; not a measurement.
{"formula": "TlOsO4", "space_group": "I4_1/a", "property": "magnetic ground state among collinear orders", "method": {"name": "r²SCAN", "program": "dft", "known_error": "On oxides and halides that come out as metals without a U in our tests, it told rightly whether a magnet has a net moment or is an antiferromagnet in 25 of 44, and gave moments to 32 of 38 that have no magnetic order. Its competing phases and elements may have used any of our builds. Put on one zero, their energies agreed within 0.13 meV per atom in nine of ten, but about one magnetic run in fifty ended in another state."}, "notes": ["The moments are spins alone, and a site's is that within a sphere whose radius is about 0.4 of its atom's shortest bond.", "The values with spin–orbit coupling rest on a further run, with no atom moved and the spins started along c. All the others leave it out.", "Without a U, r²SCAN can turn an insulating oxide or halide with moments into a metal.", "r²SCAN can give a metal moments that are too large, or that the real one lacks, and can choose the wrong order."], "caution": "Some of these results are doubtful; see the notes after them.", "values": {"magnetic_order": "antiferromagnetic", "kind_of_order_is_decided_in_this_method": true, "net_moment_μB_per_formula_unit": 0.0, "site_moments_μB": {"Os": [0.29, -0.29], "O": [0.09, -0.09]}, "with_spin_orbit": {"sizes_of_spin_moments_μB": {"Os": 0.28}}, "without_it_on_the_same_k_points": {"sizes_of_spin_moments_μB": {"Os": 0.29}}, "list_of_orders": [{"order": "the ground state's order (spins opposed in all of the Os–Os pairs at 4.32 Å and none at 5.84 Å)", "energy_meV_per_magnetic_atom": -10.1}, {"order": "spins opposed in 3/4 of the Os–Os pairs at 4.32 Å and half at 5.84 Å", "energy_meV_per_magnetic_atom": -9.6}, {"order": "spins opposed in 1/4 of the Os–Os pairs at 4.32 Å and half at 5.84 Å", "energy_meV_per_magnetic_atom": -7.9}, {"order": "spins opposed in half of the Os–Os pairs at 4.32 Å and none at 5.84 Å", "energy_meV_per_magnetic_atom": -4.3}, {"order": "parallel spins", "energy_meV_per_magnetic_atom": 0}]}, "structure": {"origin_choice": 2, "cell": {"a": 5.859, "c": 12.629}, "sites": [["Tl", "4a", 0, 0.25, 0.125], ["Os", "4b", 0, 0.25, 0.625], ["O", "16f", 0.13, 0.0313, 0.6966]], "relaxed_in": "r²SCAN", "starting_structure": "a calculated one, made by putting other elements into a structure from the Materials Project or the Crystallography Open Database and relaxing it with the learned potential PET-OMat"}, "ground_state": {"method": "r²SCAN", "program": "dft", "energy_above_hull_meV_per_atom": 30}, "notes_on_the_results": {"notes": ["By their coarse meshes of k-points, the list's energies can be several meV off.", "Spins are opposed in all of the Os–Os pairs at 4.31 Å and in none at 5.86 Å. The spins form alternating (001) layers, 3.2 Å apart.", "This is the lowest state found from seven collinear starts. The list's distances and energies, per Os, are from rougher runs with fewer k-points, on the structure relaxed from parallel spins. With the two compared states relaxed and with the full k-points, this state lies 10.6 meV per Os below parallel spins. The list leaves out further states, from −4.2 up.", "The Os ions lie on a symmetry axis and, by a rough count from the net moment, may have their d level partly filled, and no run started from a Jahn–Teller distortion that alternates from ion to ion. So r²SCAN could have missed a gap that needs such a distortion, or an order of the orbitals or charges."]}}